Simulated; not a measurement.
{"formula": "InAlVF6", "space_group": "P312", "property": "dielectric response", "method": {"name": "r²SCAN+U (U = 1 eV on V) finite displacements for the vibrations and the Born charges, by forces and Berry phases, and HSE06 perturbation theory for the electronic permittivity, at 0 K, in its magnetic order", "program": "dft", "known_error": "In our tests of this method on magnetic insulators in which HSE06 gave a value, most of them with a U, the electronic permittivity was typically 5% from the measured one (12 crystals, whose mean errors reached 10%), and the static one typically 7% (15, many measured at room temperature, whose mean errors reached 21%)."}, "notes": ["Perturbation theory here doesn't take r²SCAN with spin, so the electronic permittivity is HSE06's, on the same structure.", "The indices and the reflectance, at normal incidence, hold well below the gap and above the vibrations, and the polarisability is by Clausius and Mossotti's relation. A single permittivity is a mean over directions, and the single index and the reflectance follow from the mean electronic permittivity. The principal indices are listed lowest first, and the birefringence is their spread.", "Tensors have x along a and y in the plane of a and b, and a Born tensor is that of the atom at its site's listed position, with a row for each direction of the field.", "The listed frequencies are harmonic, at Γ and transverse, with each degenerate set given once. Stability away from Γ wasn't calculated.", "The static permittivity is for a cell that keeps its shape, so it leaves out any part from a piezoelectric strain.", "The remaining notes are on the crystal's structure and ground state.", "In our tests on five chlorides and bromides, the gap in r²SCAN with a U was up to 1.5 eV too narrow. We have tested no fluoride, whose gap may be several eV too narrow.", "r²SCAN+U can choose the wrong magnetic order, or give one to a crystal that really has none."], "caution": "The crystal's structure or ground state is in some doubt; see the notes after the results.", "structure": {"cell": {"a": 5.258, "c": 5.931}, "sites": [["In", "1a", 0, 0, 0], ["Al", "1d", "1/3", "2/3", 0.5], ["V", "1f", "2/3", "1/3", 0.5], ["F", "6l", 0.0386, 0.3905, 0.3278]], "relaxed_in": "r²SCAN+U (U = 1 eV on V)", "starting_structure": "a calculated one from the Alexandria database"}, "values": {"static_permittivity": 10.7, "electronic_permittivity": 2.37, "ionic_permittivity": 8.31, "refractive_index": 1.54, "principal_refractive_indices": [1.538, 1.538, 1.539], "birefringence": 0.001, "reflectance_below_the_gap": 0.045, "electronic_polarisability_Å3_per_formula_unit": 10.6, "static_permittivity_tensor": [[7.72, 0, 0], [0, 7.72, 0], [0, 0, 16.6]], "electronic_permittivity_tensor": [[2.37, 0, 0], [0, 2.37, 0], [0, 0, 2.37]], "born_charges_e": [{"site": "In", "mean": 1.75, "tensor": [[1.42, 0, 0], [0, 1.42, 0], [0, 0, 2.41]]}, {"site": "Al", "mean": 2.98, "tensor": [[3.13, 0, 0], [0, 3.13, 0], [0, 0, 2.68]]}, {"site": "V", "mean": 2.05, "tensor": [[2.26, 0, 0], [0, 2.26, 0], [0, 0, 1.64]]}, {"site": "F", "mean": -1.13, "tensor": [[-1.17, -0.06, 0.24], [-0.08, -1.1, -0.42], [0.26, -0.39, -1.12]]}], "infrared_active_frequencies_cm-1": [56, 58, 121, 144, 235, 249, 325, 364, 370, 421, 430, 550, 568], "permittivity_that_each_adds": [2.52, 4.37, 0.03, 0.01, 0.06, 0.09, 0.19, 0.01, 0.01, 0.43, 0.07, 0.22, 0.31], "other_optical_frequencies_cm-1": [233, 438, 522], "highest_polar_longitudinal_frequency_cm-1": 641}, "ground_state": {"method": "r²SCAN+U", "program": "dft", "energy_above_hull_meV_per_atom": 60, "magnetic_order": "ferromagnetic", "kind_of_order_is_decided_in_this_method": false}, "notes_on_the_results": {"notes": ["Of the 8.31 that the ions add to the mean permittivity, 4.37 comes from the vibration at 58 cm⁻¹ (kinetic energy 62% In and 27% F) and 2.52 from that at 56 cm⁻¹ (62% In and 24% F). The polar vibrations' mean frequency, weighted by what each adds and taken over inverse squares, is 63 cm⁻¹.", "The lowest optical vibration's kinetic energy is 62% In and 24% F, and the highest one's 60% Al and 39% F.", "For comparison, the crystal was relaxed again and calculated wholly in PBEsol, with a U of 2.4 eV on V. Its volume there is 0.7% smaller. Its gap on the k-mesh is then 2.38 eV. That gives a mean electronic permittivity of 2.55 and a static one of 9.63, with the lowest vibration at 59 cm⁻¹. That relaxation, and any run in PBEsol with phonons or Berry phases, count in this record's times, but not in its values.", "The remaining notes are on the crystal's structure and ground state.", "The magnetic order is undecided, since the lowest states are too close to rank with confidence.", "The gap depends on the order: in r²SCAN+U and on the same k-points, another state, with opposed spins and no net moment, has a gap that is 0.06 eV wider."]}, "run_times": {"this_property": ["r²SCAN+U finite-difference Γ-point phonons with their ground state (9 atoms, 5×5×5 k-mesh, spin-polarised): 54 s on 16 vCPUs (AMD EPYC).", "r²SCAN+U single point with Berry-phase polarisation (9 atoms, 180 k-points, spin-polarised): 13 s on 4 vCPUs (AMD EPYC).", "r²SCAN+U single point with Berry-phase polarisation, 9 runs (9 atoms, 180 k-points, spin-polarised): 10 to 13 s each on 16 vCPUs (AMD EPYC), summing to 1.7 min.", "HSE06 single point (9 atoms, 48 k-points, spin-polarised): 21 s on 16 vCPUs (AMD EPYC).", "HSE06 DFPT permittivity and Born charges with their ground state (9 atoms, 48 k-points, further k-points of its own for the field's response, spin-polarised): 3.0 min on 16 vCPUs (AMD EPYC).", "PBEsol+U single point (9 atoms, 81 k-points, spin-polarised): 9 s on 4 vCPUs (AMD EPYC).", "PBEsol+U relaxation (9 atoms, 81 k-points, spin-polarised, 7 steps): 14 s on 4 vCPUs (AMD EPYC).", "PBEsol+U relaxation (9 atoms, 7×7×7 k-mesh, spin-polarised, 2 steps): 9 s on 16 vCPUs (AMD EPYC).", "PBEsol+U single point with band energies, 3 runs (9 atoms, 7×7×7 k-mesh, spin-polarised): from 18 s (bands at 18 k-points) to 26 s (bands at 69 k-points) on 4 vCPUs (AMD EPYC), summing to 62 s.", "PBEsol+U DFPT Γ-point phonons, permittivity and Born charges with their ground state (9 atoms, 5×5×5 k-mesh, further k-points of its own for the field's response, spin-polarised): 31 s on 16 vCPUs (AMD EPYC).", "Together these used 1.9 vCPU-hours."]}}